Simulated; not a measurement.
{"formula": "BaZnCrF7", "space_group": "P2_1/c", "property": "effective masses", "method": {"name": "r²SCAN+U without spin–orbit coupling or phonons, as the bare bands' conductivity masses, averaged over each edge's carriers at 300 K", "program": "The DFT code and BoltzTraP2 26.3.1"}, "notes": ["A carrier's mass is the harmonic mean over directions.", "The distance to the next band is the least at one k-point, among the states within 0.1 eV of the edge.", "A density-of-states mass is that of one band with both spins which would hold as many carriers.", "The moments are held in their order, which a real crystal may have lost at 300 K. Another order, even of nearly the same energy, can halve or double a heavy mass.", "Values are capped at 50 mₑ. A heavier mass is only rough, and the interpolation's noise can make it far too light.", "These masses can depend strongly on the U, and with the same U two codes differed by a quarter in one of our tests. Real carriers in such a crystal may hop as small polarons, which are left out.", "Coordinates of k are in the reciprocal axes of the conventional cell.", "The remaining notes are on the crystal's structure and ground state.", "In our tests on five chlorides and bromides, the gap in r²SCAN with a U was up to 1.5 eV too narrow. We have tested no fluoride, whose gap may be several eV too narrow.", "r²SCAN+U can choose the wrong magnetic order, or give one to a crystal that really has none."], "caution": "Some of these results are doubtful; see the notes after them.", "values": {"electron_mass_mₑ": 15, "electron_masses_by_direction_mₑ": {"at 2° from a": 6.7, "along b": 26, "at 2° from the normal to the ab plane": "over 50"}, "electron_density_of_states_mass_mₑ": 9.7, "effective_density_of_conduction_states_at_300_K_per_cm3": 7.6e+20, "conduction_bottom_at": "near k = (0.5, 0, −0.22)", "distance_to_the_next_conduction_band_of_its_spin_eV": 0.0, "distance_to_the_conduction_bottom_of_the_other_spin_eV": 0.87, "hole_mass_mₑ": "over 50", "hole_masses_by_direction_mₑ": {"normal to the ab plane": 33, "along b": "over 50", "along a": "over 50"}, "hole_density_of_states_mass_mₑ": 16, "effective_density_of_valence_states_at_300_K_per_cm3": 1.6e+21, "valence_top_at": "near k = (0.5, 0, −0.22)", "distance_to_the_next_valence_band_of_its_spin_eV": 0.0, "distance_to_the_valence_top_of_the_other_spin_eV": 1.04}, "structure": {"cell": {"a": 5.556, "b": 9.862, "c": 9.541, "beta": 93}, "sites": [["Ba", "4e", 0.2412, 0.1804, 0.0014], ["Zn", "4e", 0.1947, 0.6016, 0.8113], ["Cr", "4e", 0.305, 0.6132, 0.1869], ["F", "4e", 0.0228, 0.7058, 0.248], ["F", "4e", 0.1138, 0.5439, 0.6241], ["F", "4e", 0.1386, 0.0489, 0.6291], ["F", "4e", 0.2395, 0.692, 0.0019], ["F", "4e", 0.3868, 0.5424, 0.3653], ["F", "4e", 0.3924, 0.0548, 0.3778], ["F", "4e", 0.4753, 0.7235, 0.7462]], "relaxed_in": "r²SCAN+U (U = 1 eV on Cr)", "starting_structure": "a calculated one from the Materials Project"}, "ground_state": {"method": "r²SCAN+U", "program": "dft", "energy_above_hull_meV_per_atom": 1, "magnetic_order": "ferromagnetic", "kind_of_order_is_decided_in_this_method": false}, "notes_on_the_results": {"notes": ["Electrons, whose edge lies at a point near k = (0.5, 0, −0.22): 6.73 mₑ at 2° from a, 26.5 along b and 53 at 2° from the normal to the ab plane, with a harmonic mean of 14.6. Their density-of-states mass, that of one band with both spins which would hold as many carriers as all their valleys do, is 9.69 mₑ. At the edge's own wavevector, the next band of its spin lies 0.01 eV higher. Among the states within 0.1 eV of the edge, that vertical distance falls to zero. The other spin's edge lies about 0.87 eV higher.", "Holes, whose edge lies at a point near k = (0.5, 0, −0.22): 32.8 mₑ normal to the ab plane, 51 along b and 130 along a, with a harmonic mean of 52. Their density-of-states mass, that of one band with both spins which would hold as many carriers as all their valleys do, is 15.7 mₑ. At the edge's own wavevector, the next band of its spin lies 0.04 eV lower. Among the states within 0.1 eV of the edge, that vertical distance falls to zero. The other spin's edge lies about 1.04 eV lower.", "A check of the slopes at some points suggests that the interpolation makes the holes about 8% too heavy.", "The remaining notes are on the crystal's structure and ground state.", "The magnetic order is undecided, since the lowest states are too close to rank with confidence.", "The gap depends on the order: in r²SCAN+U and on the same k-points, another state, with opposed spins and no net moment, has a gap that is 0.06 eV wider."], "on_the_method": {"known_error": "We have no test on magnets or on bands as narrow as its electrons' and holes', whose masses depend strongly on the functional and the U, and whose real carriers often hop as small polarons."}}, "run_times": {"this_property": ["r²SCAN+U single point with band energies, 7 runs (40 atoms, 84 k-points, spin-polarised): from 45 s (bands at 2 k-points) to 3.2 min (bands at 173 k-points) on 16 vCPUs (AMD EPYC), summing to 14 min.", "BoltzTraP2, band interpolation and Boltzmann transport (40 atoms, 20 bands, 175 irreducible k-points): 7 s on 4 vCPUs (AMD EPYC).", "Together these used 3.8 vCPU-hours."]}}